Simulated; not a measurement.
{"formula": "SrPt3ZnB", "space_group": "P6/mmm", "property": "optical response and colour of a metal", "method": {"name": "r²SCAN", "program": "dft", "known_error": "In our tests on 21 metals, its reflectance near 633 nm missed the measured one by 4 percentage points in the median, but by 19 to 28 in copper, TiN and AuAl₂, and in an earlier test by 38 in VN."}, "notes": ["The spectrum is that of independent particles, without local fields or spin–orbit coupling. The free electrons' damping isn't calculated, but taken as 0.1 eV. The transitions between bands are smeared by 0.1 eV, and their lifetimes, which would smooth peaks and dips, are left out.", "A reflectance is a flat surface's at normal incidence, and the colour is that of its mirror reflection in daylight. They and ε are means over polarisations. The film is free-standing and has that mean ε, and the sunlight is AM1.5G. The sphere is far smaller than the wavelength, and a value for a range is a mean over photon energy.", "The lowest plasmon is taken as the first energy at which ε₁ rises through zero with an ε₂ under 2, or under 5 if that zero is sharp. The strongest peak of energy loss can lie far higher. Over 8 eV ε₁ often grazes zero, so the plasmon can be many eV wide, and another zero could have counted. Its energy hasn't been tested against measurement."], "values": {"unscreened_plasma_energy_of_free_electrons_eV": 4.78, "least_unscreened_plasma_energy_over_polarisations_eV": 3.92, "polarisation_of_plasmon_and_onset": "along c", "lowest_plasmon_eV": 13.04, "interband_onset_eV": null, "reflectance_percent": {"450 nm": 53, "550 nm": 53, "633 nm": 61, "650 nm": 61}, "permittivity_at_633_nm": {"ε1": -7.8, "ε2": 18}, "interband_ε2": {"0.5 eV": 33, "0.75 eV": 34, "1 eV": 36, "1.25 eV": 28, "1.5 eV": 19, "2 eV": 16, "3 eV": 8.9, "5 eV": 6.2}, "plasmonic_quality_−ε1/ε2_at_633_nm": 0.43, "colour_CIELAB": {"L*": 79, "a*": 4, "b*": 2, "C*": 5}, "sunlight_absorbed_by_an_opaque_piece_percent": 40, "daylight_through_a_10_nm_film_percent": 29, "width_of_hyperbolic_range_eV": 0.0, "absorption_of_a_small_sphere_in_water_um2_per_um3": {"400 to 700 nm": 20, "700 to 1350 nm": 5.5}, "mean_interband_ε2_from_800_to_2500_nm": 31}, "structure": {"cell": {"a": 5.623, "c": 7.172}, "sites": [["Sr", "1a", 0, 0, 0], ["Sr", "1b", 0, 0, 0.5], ["Pt", "6i", 0.5, 0, 0.2938], ["Zn", "2c", "1/3", "2/3", 0], ["B", "2d", "1/3", "2/3", 0.5]], "relaxed_in": "r²SCAN", "starting_structure": "a calculated one, made by putting other elements into a structure from the Materials Project or the Crystallography Open Database and relaxing it with the learned potential PET-OMat"}, "ground_state": {"method": "r²SCAN", "program": "dft", "energy_above_hull_meV_per_atom": 0, "magnetic_order": "none"}, "notes_on_the_results": {"notes": ["The free electrons' plasma energy is 4.78 eV (3.9 across c and 6.2 along c). The plasmon is given for light polarised along c, where the crystal conducts best. That polarisation's ε₁ first rises through zero at 1.50 eV, but with an ε₂ of 17 that is too damped to count as a plasmon. The lowest zero that is sharp, or has little loss, is the plasmon at 13.04 eV.", "Up to 8 eV, the mean ε₂ of the transitions between bands has a local peak of 6.5 at 5.4 eV. For light polarised along c, the ε₂ of the transitions between bands is already over 1 at 0.3 eV, the lowest energy that is looked at, so no onset is given. A clear window, in which it stays under 1 just above the plasmon, is looked for only where the plasmon lies under 5 eV.", "At 633 nm, by axis, ε is −4.4 + 16i across c and −14 + 23i along c. Depending on the polarisation, it reflects 56% across c and 70% along c, a contrast of 14 points.", "Between 0.5 and 5 eV, a small sphere of it in water absorbs with its most prominent peak at 3.68 eV, where its cross-section for each volume is 65 μm² per μm³ and ε is −2.7 + 3.7i for the polarisation that absorbs most. The sphere's plasmon needs ε₁ near −3.5 and a small ε₂.", "From 3.63 eV to 4.15 eV, ε₁ is negative for one polarisation and positive for another, and that is the widest of several such stretches. But to count as hyperbolic it has to be larger in size than ε₂ in both, and no such range is 0.05 eV wide. Within that stretch it comes nearest at 3.95 eV, where ε is 1.3 + 5.7i across c and −0.89 + 3.8i along c."]}, "run_times": {"this_property": ["r²SCAN single point with independent-particle optics (12 atoms, 384 k-points, 179 bands, k·p interpolation between the k-points): 2.4 min on 4 vCPUs (AMD EPYC)."]}}